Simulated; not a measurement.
{"property": "core-level binding energies and their shifts (XPS)", "surface": "bare MgO(100)", "species": "XeF2 (xenon difluoride), adsorbed whole. 1 of its F is bonded to 1 Mg of the surface.", "structure_from": "r²SCAN+rVV10 in our DFT code relaxed it, after a search with a learned potential. It's the lowest structure found in which the adsorbate stays whole, but the search also met a lower product of a reaction. In that functional it lies at -0.57 eV from the clean slab and the free adsorbate.", "series": ["Core levels after adsorption of fluorinating gases on bare MgO(100), changing the gas", "Core levels after adsorption of XeF2 on bare oxides, changing the oxide"], "slab": "The slab was cut from the bulk crystal, with 3 planes, of which the lowest is held. Its back is bare and relaxed. Here its cell has 48 Mg, 48 O, Xe and 2 F in all, on 1.41 nm², which makes 0.71 of the added species per nm².", "definition": "A binding energy is the energy that takes one electron out of that atom's core shell, with the other electrons relaxed and the nuclei held, as in the main line of an X-ray photoelectron spectrum (XPS). It counts from the clean face's vacuum level, with the substrate's own lines held where they are on the clean face, as spectra are aligned in practice. A measured spectrum counts from the sample's Fermi level, and so lies several eV lower, so it's the distances between the lines here, the substrate's included, that compare with one. A shift is this line less the other, so that a positive one is a higher binding energy. Its initial-state part is the change in the depth of the shell's Kohn–Sham level without a hole, and its final-state part is the rest, which is negative where the hole is better screened. Satellites, multiplets and vibrations are left out.", "method": "Plane-wave PAW DFT in VASP 6.6.1, in r²SCAN, HSE06 and PBEsol, all on that one structure, with a cutoff of 450 eV, real-space projectors, Gaussian smearing of 0.05 eV, the Γ point, and the Coulomb kernel cut off across the vacuum. The PAW files are Mg_GW, O, Xe_GW and F. Each energy is the difference of two self-consistent total energies, with and without the hole (ΔSCF). The hole is spherical and has no spin, and the rest of the core is frozen. The runs have no spin. The electron leaves the slab. Our own classical correction turns the thin slab, with a hole in every cell, into a thick solid with one hole. It treats the hole as a charge in a layered dielectric (after Komsa and Pasquarello, Phys. Rev. Lett. 110, 095505, 2013), whose permittivity is the slab's own answer to a field in r²SCAN. With a hole the bands' fillings are held, with few or no empty bands, so VASP's warnings of too few bands and of their order are expected. The energy is minimised until a step gains under 3 meV, or for at most 16 steps (twice, if those still gain over 30), in PBEsol from the ground state's orbitals, and then in each other functional from the last one's. That aims at the state which grows out of the ground state, though where the hole pulls an empty level down, electrons can drift into it. Charges are Bader's, from critic2, and count the hole's own. They're only a rough guide to a shift, since a hole makes its atom's basin swell, and the border between two atoms of one element moves easily. So a species' gain of Bader electrons overstates what the hole draws from the slab, most of all where its atom is bonded to the surface. A bond here is a distance within about 0.4 Å of the sum of two covalent radii.", "scale": "The calculation gives only differences, so each functional is made to match one measured line of each element, which no shift depends on: F 1s at 694.31 eV in HF gas (as given by Beach, 1985); Xe 3d5/2 at 676.7 eV in Xe gas (as given by Schippers et al., 2014); Mg 2p3/2 at 49.5 eV from the Fermi level in magnesium (as given by the X-Ray Data Booklet), with HSE06 made to match r²SCAN on MgCp2 gas instead; O 1s at 539.9 eV in H2O gas (as given by Ozaki et al., 2016). ", "known_errors": "Our lab check was on OH, water and small molecules on oxides, half of them on TiO₂. r²SCAN missed 14 measured shifts between two lines of one element in one sample by 0.30 eV on average, or 11% of their mean size (HSE06 by 0.31 eV and PBEsol by 0.29 eV), and by 1.1 at most, and had the right sign in 14 of the 14 of 0.2 eV or more. It missed 4 distances between lines of unlike elements by 0.34 eV on average, or 0.16% (HSE06 by 0.26 eV and PBEsol by 0.53 eV), and by 0.5 at most. That met our own marks. It had no case like this one, with such a species on this sort of substrate, so these values' errors may be larger. The scale of Mg is set in a metallic crystal, and carries over to other materials less well. On such scales r²SCAN's binding energies of gases were off from measurements by -0.1 to +0.1 eV for Sn, -1.2 to -0.3 eV for Ti, -1.1 to -0.3 eV for Cr, +0.3 to +0.4 eV for Fe and +0.2 to +0.9 eV for Co (at most 0.3%), and no other element was tested. A distance between such a line and another element's has that error too, and shifts between like compounds should be surer. On the molecules by which we chose the PAW files, r²SCAN's shifts differed on average from those of all-electron PySCF, whose whole core relaxes, by 0.03 eV for F (3%; 8 molecules; 0.01 eV in the final-state part alone), 0.04 eV for Xe (1%; 2 molecules; 0.05 eV in the final-state part alone), 0.29 eV for Mg (12%; 4 molecules; 0.07 eV in the final-state part alone) and 0.03 eV for O (2%; 8 molecules; 0.05 eV in the final-state part alone). In tests on a few insulators and semiconductors, a line moved by 0.03 eV on average and 0.16 at most with the holes twice as far apart, at the same coverage (21 holes, in PBEsol); by 0.03 eV on average and 0.10 at most with a thicker slab (9 holes, in PBEsol); by 0.01 eV on average and 0.08 at most with a finer k-mesh (15 holes, in PBEsol); by 0.03 eV on average and 0.13 at most with a cutoff of 600 eV and exact projectors (9 holes, in r²SCAN). Between our thin slabs of one compound, the distance of the substrate's own lines from each other varies by up to about 0.4 eV (0.7 in SrTiO₃). No shift of a surface species from a free molecule was checked against measurements, and such a one also has the error of the face's vacuum level. The lines are for this coverage, and include the field of the species in the other cells. In three PBEsol tests outside metals, a quarter of the coverage moved a line by 0.14 to 0.37 eV, or 14 to 27% of the species' change to the vacuum level. A line also depends on its structure: bonds 0.02 Å shorter moved one molecule's Hf 4f by 0.22 eV.", "substrate": {"about": "Its own lines are of a hole on one atom near the clean slab's middle, which is only 2 Å under its outermost atoms, moved by their initial-state shifts to the mean of that element's atoms there.", "binding_energy_eV": {"Mg 2p3/2": {"r²SCAN": 53.14, "HSE06": 53.14, "PBEsol": 53.01}, "O 1s": {"r²SCAN": 533.87, "HSE06": 533.69, "PBEsol": 534.04}}, "electronic_permittivity_in_the_slab's_middle_in_r²SCAN": 3.2, "change_of_the_vacuum_level_from_the_clean_face's_in_r²SCAN_eV": -0.05}, "lines": [{"line": "F 1s", "atom": "F1", "which_is": "F in XeF2, bonded to Xe, and to Mg of the surface", "atoms_like_it_with_itself": 1, "bond_lengths_ang": {"Xe": [2.04], "surface Mg": [2.13]}, "height_over_the_clean_face's_outermost_heavy_atom_ang": 2.2, "binding_energy_eV": {"r²SCAN": null, "HSE06": null, "PBEsol": null}}, {"line": "Xe 3d5/2", "atom": "Xe2", "which_is": "Xe in XeF2, bonded to 2 F", "atoms_like_it_with_itself": 1, "bond_lengths_ang": {"F": [1.99, 2.04]}, "height_over_the_clean_face's_outermost_heavy_atom_ang": 3.1, "binding_energy_eV": {"r²SCAN": null, "HSE06": null, "PBEsol": null}}, {"line": "F 1s", "atom": "F3", "which_is": "F in XeF2, bonded to Xe", "atoms_like_it_with_itself": 1, "bond_lengths_ang": {"Xe": [1.99]}, "height_over_the_clean_face's_outermost_heavy_atom_ang": 4.1, "binding_energy_eV": {"r²SCAN": null, "HSE06": null, "PBEsol": null}}, {"line": "Mg 2p3/2", "atom": "Mg4", "which_is": "surface Mg bonded to 5 O, and to F of the species", "atoms_like_it_with_itself": 1, "bond_lengths_ang": {"O": [2.1, 2.1, 2.13, 2.13, 2.15], "species F": [2.13]}, "height_over_the_clean_face's_outermost_heavy_atom_ang": 0.0, "binding_energy_eV": {"r²SCAN": 53.68, "HSE06": 53.75, "PBEsol": 53.55}, "shifts": [{"from": "the substrate's own line", "eV": {"r²SCAN": 0.54, "HSE06": 0.61, "PBEsol": 0.55}, "initial-state_part_in_r²SCAN_eV": 0.34, "final-state_part_in_r²SCAN_eV": 0.2}], "in_r²SCAN": {"bader_charge_without_and_with_the_hole_e": [1.69, 2.3], "correction_for_the_hole's_images_already_included_eV": 1.91}}], "agreement_of_the_functionals": {"shifts_whose_sign_they_agree_on": 1, "shifts_whose_sign_they_disagree_on": 0, "their_mean_span": "0.06 eV, or 12% of the shifts' mean size"}, "clean_face's_top_atoms'_binding_energies_in_r²SCAN_eV": ["Mg bonded to 5 O, 0.0 Å deep: 53.87"], "structure": {"about": "In Å, with z along the outward normal. The atoms with lines are numbered, and the rest of the species and the slab's nearest atoms follow.", "cell_ang": [[11.866, 0.0, 0.0], [0.0, 11.866, 0.0], [0.0, 0.0, 19.0]], "atoms": ["F1 0.00 0.00 0.00", "Xe2 -1.81 0.00 0.95", "F3 -3.52 0.00 1.95", "Mg4 0.04 0.00 -2.13", "O 1.52 1.50 -2.19", "O 1.52 -1.49 -2.19", "O -1.48 1.49 -2.16", "O -1.48 -1.48 -2.16", "O 0.02 0.00 -4.28", "Mg 2.99 0.00 -2.21", "Mg 0.03 2.97 -2.22", "Mg 0.03 -2.96 -2.22", "Mg 1.50 1.48 -4.29", "Mg 1.50 -1.47 -4.29", "Mg -2.96 0.00 -2.26", "Mg -1.45 1.48 -4.29", "Mg -1.45 -1.47 -4.29"]}, "run_times": ["the ground state of a slab in VASP, in PBEsol and then r²SCAN and then HSE06, with its answer to a field (99 atoms): 706 s on 16 vCPUs (AMD EPYC).", "a core hole of a slab in VASP, in PBEsol and then r²SCAN and then HSE06, 4 runs (99 atoms): 501 to 801 s each on 16 vCPUs (AMD EPYC, Intel Xeon)."]}